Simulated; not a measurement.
{"formula": "BiB3O6", "space_group": "C2", "property": "relaxed structure and ground state", "method": {"name": "HSEsol", "program": "dft", "in_general": "The crystal is relaxed with density functional theory in a plane-wave PAW code, using HSEsol, a hybrid of PBEsol with a quarter of exact exchange at short range, with spin. DFT starts from a learned potential's guess (PET-MAD or PET-OMat) where that lies near the starting structure, and from the starting structure too where the guess goes far. A few collinear magnetic orders are tried wherever a moment survives, and the relaxation keeps the starting symmetry unless such an order lowers it. All this is at 0 K, for perfectly ordered crystals, without zero-point energy, spin–orbit coupling, a Hubbard U or long-range dispersion forces. Here r²SCAN relaxes each crystal first and searches its magnetic orders. HSEsol then relaxes it again on a coarser k-mesh, and its energy is corrected to the usual mesh by the change that r²SCAN shows between the two. In HSE06, where we tested it, that leaves an error of about 2 meV per atom in an insulator, and up to 20 in a metal. Where both functionals give a crystal no moments and a gap of over 0.15 eV, and r²SCAN shows that the coarser mesh displaces its structure, that is corrected in the same way.", "caveats": ["Spin–orbit coupling, which is left out, may narrow this gap. In our tests on 266 insulators with bismuth, pooled over methods from PBE and r²SCAN to hybrids and G₀W₀, it took 0.45 eV off the gap in the median, and up to 1.7.", "HSEsol keeps HSE06's screening length, which HSE06's authors chose partly by its agreement with 13 solids' measured band gaps, and this crystal may have been among them."]}, "values": {"volume_Å3_per_atom": 11.31, "density_g_per_cm3": 4.95, "formation_energy_eV_per_atom": -2.269, "band_gap_eV": 5.34, "least_direct_gap_eV": 5.84, "magnetic_order": "none"}, "structure": {"cell": {"a": 6.981, "b": 5.157, "c": 6.513, "beta": 105.25}, "sites": [["Bi", "2a", 0, 0, 0], ["B", "2b", 0, 0.7301, 0.5], ["B", "4c", 0.2495, 0.5698, 0.3052], ["O", "4c", 0.0921, 0.9007, 0.6833], ["O", "4c", 0.1508, 0.568, 0.4548], ["O", "4c", 0.2086, 0.7095, 0.1215]], "relaxed_in": "HSEsol", "starting_structure": "a measured one from the Crystallography Open Database", "before_relaxation": {"space_group": "C2", "cell": {"a": 7.116, "b": 4.993, "c": 6.508, "beta": 105.62}, "sites": [["Bi", "2a", 0, 0, 0], ["B", "2b", 0, 0.709, 0.5], ["B", "4c", 0.248, 0.556, 0.306], ["O", "4c", 0.092, 0.885, 0.684], ["O", "4c", 0.146, 0.541, 0.451], ["O", "4c", 0.208, 0.706, 0.124]]}}, "measured": ["Measured at an unlisted temperature: a = 7.116 Å, b = 4.993 Å, c = 6.508 Å and β = 105.62° (Acta Crystallographica C 40, 343, 1984; COD 2018871). The relaxed volume is 1.6% larger. In the measured cell, the relaxed fractional coordinates put every atom within 0.08 Å of its measured place."], "notes_on_the_results": {"notes": ["Relaxed BiB₃O₆: space group C2, 10 atoms in the primitive cell, 11.31 Å³ per atom, 4.95 g/cm³", "Neighbours: Bi has 6 O (2 at 2.09, 2 at 2.37 and 2 at 2.60 Å, the nearest two 89° apart). B1 has 4 O (2 at 1.43 and 2 at 1.49 Å). B2 has 3 O (1 at 1.33, 1 at 1.36 and 1 at 1.39 Å). O1 has 2 B at 1.39 and 1.49 Å (126° apart) and 1 Bi at 2.37 Å. O2 has 2 B at 1.33 and 1.43 Å (134° apart). O3 has 1 B at 1.36 Å and 2 Bi at 2.09 and 2.60 Å.", "Formation energy: −2.269 eV per atom, from rhombohedral Bi (space group R-3m), α-rhombohedral B (space group R-3m) and O₂ molecules.", "Magnetism: no moments.", "r²SCAN had relaxed the crystal to 11.37 Å³ per atom.", "Band gap (HSEsol): 5.34 eV, indirect, from the zone-boundary point k = (1, 0, −0.5) to the zone-boundary point k = (0, 0, 0.5). The least direct gap is 5.84 eV, at the zone-boundary point k = (1, 0, 0). Spin–orbit coupling, which is left out, may narrow this gap. In our tests on 266 insulators with bismuth, pooled over methods from PBE and r²SCAN to hybrids and G₀W₀, it took 0.45 eV off the gap in the median, and up to 1.7. On this structure r²SCAN's gap is 4.57 eV, and its least direct gap is 5.05 eV. Here k is in the reciprocal axes of the conventional cell."]}, "run_times": {"this_calculation": ["r²SCAN single point, 4 runs (10 atoms): from 5 s (30 k-points) to 15 s (384 k-points) on 4 vCPUs (AMD EPYC), summing to 44 s.", "r²SCAN relaxation (10 atoms, 96 k-points, 7 steps): 12 s on 4 vCPUs (AMD EPYC).", "HSEsol relaxation (10 atoms, 30 k-points, 10 steps): 2.4 min on 16 vCPUs (AMD EPYC).", "r²SCAN single point with band energies, 3 runs (10 atoms, 96 k-points): from 7 s (bands at 37 k-points) to 15 s (bands at 163 k-points) on 4 vCPUs (AMD EPYC), summing to 29 s.", "HSEsol single point with band energies (10 atoms, 48 k-points, bands at 3 k-points): 29 s on 16 vCPUs (Intel Xeon).", "Together these used 52 vCPU-minutes."]}}